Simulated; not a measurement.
{"formula": "Hg(NO3)(OH)", "space_group": "P2_1/c", "property": "relaxed structure and formation energy", "method": {"name": "r²SCAN+rVV10", "program": "dft", "known_error": "On molecular and organic crystals with hydrogen in our tests, none with a Hubbard U, it put 14 formation energies 0.1 eV per atom below their measured enthalpies, and made volumes 5% too small, on average. Its competing phases and elements may have used any of our builds. Put on one zero, their energies agreed within 0.13 meV per atom in nine of ten, but about one magnetic run in fifty ended in another state."}, "notes": ["A learned potential took the relaxation's first steps, and DFT finished it. No distortion of lower symmetry was looked for, except any that an order of spins or orbitals brings, so the crystal may be unstable against one.", "The values with spin–orbit coupling rest on a further run, with no atom moved. All the others leave it out.", "The hull is built from a list of measured and predicted phases of these elements, in the same method. Most of those were relaxed by a learned potential and then loosely by DFT, which in a few left the potential's cell as it was.", "A label such as O1 counts that element's sites, in the structure's order.", "Our list of phases has no other structure of this formula, so none was compared.", "The gap in r²SCAN+rVV10 is typically 20 to 30% too narrow, by our tests."], "caution": "Some of these results are doubtful; see the notes after them.", "values": {"formation_energy_eV_per_atom": -0.56, "energy_above_hull_meV_per_atom": 0, "cohesive_energy_eV_per_atom": 3.31, "band_gap_eV": 2.37, "gap_is_direct": true, "least_direct_gap_eV": 2.37, "density_g_per_cm3": 5.73, "volume_Å3_per_atom": 11.57, "magnetic_order": "none", "formation_energy_with_spin_orbit_eV_per_atom": -0.555, "band_gap_with_spin_orbit_eV": 2.34, "least_direct_gap_with_spin_orbit_eV": 2.34, "dimensions_of_bonding": 1, "is_polar": false, "nearest_neighbours_Å": {"H–O": 0.99, "N–O": 1.24, "Hg–O": 2.1}, "neighbours": {"Hg": "8 O (2 at 2.10 and 6 at 2.66 to 2.86 Å, the nearest two 170° apart)", "N": "3 O (1 at 1.24, 1 at 1.25 and 1 at 1.27 Å)", "H": "1 O at 0.99 Å, facing 1 O at 1.77 Å (O–H···O 165°)", "O1": "1 H at 0.99 Å and 3 Hg (2 at 2.10 and 1 at 2.86 Å, the nearest two 118° apart)", "O2": "1 N at 1.27 Å and 3 Hg (1 at 2.66, 1 at 2.69 and 1 at 2.77 Å)", "O3 and O4": "1 N at 1.24 to 1.25 Å and 1 Hg at 2.66 to 2.70 Å (N–O–Hg 97 to 124°)"}, "shortest_distances_of_other_pairs_Å": {"Hg–N": 3.12, "Hg–Hg": 3.6}, "lowest_mixture_of_other_formulas": [{"formula": "Hg3O2(NO3)2", "space_group": "Pbca", "share_of_atoms": 0.464, "formation_energy_eV_per_atom": -0.425, "structure_is_from": "the Materials Project"}, {"formula": "Hg(NO3)2·4H2O", "space_group": "Fdd2", "share_of_atoms": 0.375, "formation_energy_eV_per_atom": -0.779, "structure_is_by_analogy": true}, {"formula": "Hg(NO3)2", "space_group": "Pca2_1", "share_of_atoms": 0.161, "formation_energy_eV_per_atom": -0.38, "structure_is_by_analogy": true}], "energy_above_that_mixture_meV_per_atom": -10}, "structure": {"cell": {"a": 6.517, "b": 7.163, "c": 7.621, "beta": 114.42}, "sites": [["Hg", "4e", 0.004, 0.1311, 0.2725], ["N", "4e", 0.4135, 0.159, 0.0811], ["H", "4e", 0.2754, 0.6358, 0.9502], ["O", "4e", 0.1095, 0.6305, 0.9024], ["O", "4e", 0.213, 0.1049, 0.0384], ["O", "4e", 0.4266, 0.5722, 0.2977], ["O", "4e", 0.4434, 0.2005, 0.4961]], "relaxed_in": "r²SCAN+rVV10", "before_relaxation": {"source": "a calculated one from the Materials Project", "space_group": "P2_1/c", "cell": {"a": 6.659, "b": 7.358, "c": 7.985, "beta": 115.53}, "sites": [["Hg", "4e", 0.0069, 0.1319, 0.2697], ["N", "4e", 0.4143, 0.1587, 0.0834], ["H", "4e", 0.2727, 0.6352, 0.9497], ["O", "4e", 0.1072, 0.6286, 0.899], ["O", "4e", 0.215, 0.1052, 0.0412], ["O", "4e", 0.4246, 0.5764, 0.2944], ["O", "4e", 0.4425, 0.2052, 0.4973]]}}, "notes_on_the_results": {"notes": ["In a separate calculation of its elastic constants at 0 K, a strain lowered the structure's energy, so it came out mechanically unstable. These values are for it undistorted.", "Through its 8 O, Hg shares edges with 6 Hg and 1 N, and corners with 3 N. Through its 3 O, N shares an edge with 1 Hg, and corners with 3 Hg.", "The strongest bonds, judged by their lengths, form chains and separate NO₃ groups, and the shortest contact between those is H–O at 1.77 Å. Between atoms other than H it is Hg–O at 2.66 Å.", "The formation energy is relative to solid Hg, N₂ molecules, H₂ molecules and O₂ molecules.", "The relaxed crystal is itself among the listed phases, one from the Materials Project, and the Materials Project or the COD lists a sample in its space group.", "No moments survive from a start with parallel spins.", "The band gap is direct, at Γ."]}, "run_times": {"relaxation_and_ground_state": ["r²SCAN+rVV10 single point (28 atoms, 36 k-points, spin-polarised): 13 s on 16 vCPUs (Intel Xeon).", "r²SCAN+rVV10 single point (28 atoms, 3×3×3 k-mesh): 9 s on 4 vCPUs (AMD EPYC).", "r²SCAN+rVV10 relaxation (28 atoms, 36 k-points, 11 steps): 36 s on 4 vCPUs (Intel Xeon 6975P-C).", "r²SCAN+rVV10 relaxation (28 atoms, 120 k-points, 2 steps): 24 s on 16 vCPUs (AMD EPYC).", "r²SCAN+rVV10 single point with band energies, 2 runs (28 atoms, 36 k-points): 21 s (bands at 16 k-points) and 2.2 min (bands at 92 k-points) on 4 vCPUs.", "r²SCAN+rVV10+SOC single point with band energies (28 atoms, 3×3×3 k-mesh, bands at 13 k-points): 44 s on 4 vCPUs (Intel Xeon Platinum 8488C).", "Together these used 26 vCPU-minutes."]}}